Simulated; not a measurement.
{"formula": "C16H12N2O", "space_group": "P2_1", "property": "Bader charges", "method": {"name": "r²SCAN+rVV10, with Bader's analysis of the density", "program": "our DFT code", "known_error": "In our tests on over 100 crystals, our DFT code's and VASP's mean charges of an element differed by 0.01 e in the median, and by about 0.3 e at most, in perchlorates, where our DFT code's match a calculation with all the electrons."}, "notes": ["Sites are numbered by element in the order of the structure's list, and are given only where an element's atoms differ by 0.05 e or more.", "A Bader charge is not an oxidation state: in a salt it's usually smaller, and in an alloy it also counts how the atoms share the space.", "Our own script averages the atoms' charges, and gives any maximum of the density on a bond between two like atoms of a non-metal or metalloid to those atoms."], "caution": "The crystal's structure or ground state is in some doubt; see the notes after the results.", "values": {"mean_charges_e": {"C": 0.12, "H": 0.06, "O": -1.19, "N": -0.74}, "charges_of_unlike_sites_e": {"C1": -0.01, "C2": 0.34, "C3": -0.04, "C4": 0.01, "C5": 0.02, "C6": -0.03, "C7": -0.02, "C8": 0.4, "C9": -0.04, "C10": -0.01, "C11": 1.0, "C12": -0.03, "C13": 0.48, "C14": -0.03, "C15": -0.01, "C16": -0.02, "H1": 0.08, "H2": 0.08, "H3": 0.05, "H4": 0.03, "H5": 0.02, "H6": 0.07, "H7": 0.04, "H8": 0.05, "H9": 0.06, "H10": 0.06, "H11": 0.06, "H12": 0.07, "N1": -0.82, "N2": -0.65}, "mean_basin_volumes_Å3": {"C": 9.6, "H": 6.3, "O": 18.1, "N": 12.2}}, "structure": {"cell": {"a": 3.779, "b": 15.48, "c": 9.312, "beta": 91.04}, "sites": [["C", "2a", 0.1068, -0.0033, 0.1792], ["C", "2a", -0.0514, 0.8688, 0.7429], ["C", "2a", 0.0873, 0.9279, 0.4117], ["C", "2a", -0.0946, 0.828, 0.8886], ["C", "2a", 0.0835, 0.5, 0.5304], ["C", "2a", 0.1808, 0.9266, 0.2685], ["C", "2a", 0.0602, 0.5685, 0.7651], ["C", "2a", 0.1961, 0.5086, 0.3842], ["C", "2a", 0.1562, 0.5726, 0.6213], ["C", "2a", 0.356, 0.5841, 0.3399], ["C", "2a", 0.3314, 0.654, 0.5727], ["C", "2a", 0.3256, 0.2163, 0.7971], ["C", "2a", 0.4338, 0.5738, 0.1938], ["C", "2a", 0.4021, 0.2243, 0.65], ["C", "2a", 0.433, 0.6572, 0.4214], ["C", "2a", 0.4038, 0.1429, 0.8774], ["H", "2a", 0.1804, 0.995, 0.0674], ["H", "2a", 0.1909, 0.3301, 0.3385], ["H", "2a", 0.1516, 0.8729, 0.4792], ["H", "2a", 0.3726, 0.3222, 0.0841], ["H", "2a", 0.0403, 0.8654, 0.9722], ["H", "2a", 0.1219, 0.6239, 0.8321], ["H", "2a", 0.0209, 0.7635, 0.8838], ["H", "2a", 0.3162, 0.8706, 0.2264], ["H", "2a", 0.2268, 0.8709, 0.7143], ["H", "2a", 0.1957, 0.2699, 0.8492], ["H", "2a", 0.3303, 0.283, 0.5931], ["H", "2a", 0.3408, 0.1398, 0.9904], ["O", "2a", 0.3849, 0.7148, 0.6559], ["N", "2a", 0.1889, 0.4571, 0.2651], ["N", "2a", 0.3297, 0.4941, 0.1485]], "relaxed_in": "r²SCAN+rVV10", "starting_structure": "a measured one from the Crystallography Open Database"}, "ground_state": {"method": "r²SCAN+rVV10", "program": "our DFT code", "energy_above_hull_meV_per_atom": 203, "magnetic_order": "none"}, "notes_on_the_results": {"notes": ["The remaining notes are on the crystal's structure and ground state.", "The crystal's relaxation moved far from the starting structure.", "Its volume ends 9% smaller than in the measured structure from which it began. The calculation leaves out thermal and zero-point expansion.", "In our tests on crystals of molecules, so narrow a gap in r²SCAN+rVV10 was typically 25 to 40% narrower than HSE06's, which may itself be too narrow."]}, "run_times": {"this_property": ["Our DFT code, r²SCAN+rVV10 single point with Bader charges (62 atoms, 72 k-points): 59 s on 16 vCPUs (Intel Xeon)."]}}